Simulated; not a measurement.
{"formula": "SrTiO3", "space_group": "Imma", "property": "electric field gradients and quadrupole couplings", "method": {"name": "r²SCAN", "program": "dft", "known_error": "In our tests on 74 crystals, 83 quadrupole couplings of various elements lay typically 10% from the measured ones, and within 25% four times in five, though small ones can be far off."}, "notes": ["The gradients are for atoms at rest. Vzz is the tensor's principal value of largest size. A coupling is the size of eQVzz/h, for the isotope's tabulated quadrupole moment Q (Stone, IAEA, INDC(NDS)-0833, 2021). A site's number counts its element's sites in the structure's order.", "The remaining notes are on the crystal's structure and ground state.", "The gap in r²SCAN is typically 20 to 30% too narrow, by our tests."], "structure": {"cell": {"a": 5.522, "b": 7.805, "c": 5.53}, "sites": [["Sr", "4e", 0, 0.25, 0.5003], ["Ti", "4a", 0, 0, 0], ["O", "4e", 0, 0.25, 0.0228], ["O", "8g", 0.25, 0.5115, 0.25]], "relaxed_in": "r²SCAN", "starting_structure": "a calculated one from the Open Quantum Materials Database"}, "values": {"sites": {"Sr": {"Vzz_1e21_V_per_m2": -0.53, "asymmetry": 0.47, "isotope": "87Sr", "quadrupole_coupling_size_MHz": 3.91, "highest_NQR_line_MHz": 0.64}, "Ti": {"Vzz_1e21_V_per_m2": 0.089, "asymmetry": 0.14, "Vzz_axis": "along a", "isotope": "49Ti", "quadrupole_coupling_size_MHz": 0.53, "highest_NQR_line_MHz": 0.113}, "O1": {"Vzz_1e21_V_per_m2": 1.68, "asymmetry": 0.14, "isotope": "17O", "quadrupole_coupling_size_MHz": 1.04, "highest_NQR_line_MHz": 0.311}, "O2": {"Vzz_1e21_V_per_m2": 1.67, "asymmetry": 0.01, "isotope": "17O", "quadrupole_coupling_size_MHz": 1.04, "highest_NQR_line_MHz": 0.311}}}, "ground_state": {"method": "r²SCAN", "program": "dft", "energy_above_hull_meV_per_atom": 0, "magnetic_order": "none"}, "notes_on_the_results": {"notes": ["The remaining notes are on the crystal's structure and ground state.", "The crystal's relaxation began in space group Pnma with 20 atoms in the primitive cell, and ended within 0.03 Å of the higher symmetry of space group Imma."]}, "run_times": {"this_property": ["r²SCAN single point with electric field gradients (10 atoms, 300 k-points): 6 s on 4 vCPUs (AMD EPYC)."]}}